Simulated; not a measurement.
{"formula": "Sr2CuGa7", "space_group": "P-4m2", "property": "orbital make-up of the electronic states", "method": {"name": "r²SCAN, with Löwdin's projections of the states", "program": "our DFT code", "known_error": "In our tests on 61 crystals, our DFT code and VASP agreed within 0.05 eV on a centre and 1 point on a share nine times in ten, but another choice of orbitals often changes a share by 10 to 60% of itself, and typically moves a centre by 0.1 eV, or by 0.3 for an early metal's d and 0.7 for a metal's p."}, "notes": ["Our DFT code projects the states on free atoms' orbitals, made orthogonal by Löwdin's method, and our own script averages over energy, so counts and shares are approximate.", "A shell's centre is the mean energy of the middle 80% of its filled states, over all its element's atoms, and its marks are the means around their 10% and 90% points. Its count includes its share of the bonds, so a formally empty shell has one too.", "Energies are from the Fermi level, and states are counted down to −12 eV, or −17 for Ga 4s and Ga 4p. A shell may have gaps between its marks, so its centre is a mean and needn't be a level. Weight in a distant band can pull a mark far out, and the centre too.", "Densities of states are of both spins, and are converged to about 5%, except beside narrow peaks and in dips. Those at the Fermi level are averaged over about 0.1 eV, so beside a steep edge they take in its tail.", "The rest of the states lies in shells that aren't named, such as most elements' outer s, or in no orbital, as between the atoms. Most metals' empty p shells aren't projected on, so their neighbours' counts and shares take in part of that weight.", "The empty d shell of Sr is projected on for the shares, and not for the counts.", "The d shell of Sr is wide enough to take in part of the neighbours' states, so its weight at the Fermi level can be too high."], "structure": {"cell": {"a": 4.325, "c": 10.802}, "sites": [["Sr", "2g", 0, 0.5, 0.246], ["Cu", "1a", 0, 0, 0], ["Ga", "1b", 0.5, 0.5, 0], ["Ga", "1c", 0.5, 0.5, 0.5], ["Ga", "1d", 0, 0, 0.5], ["Ga", "2g", 0, 0.5, 0.6376], ["Ga", "2g", 0, 0.5, 0.8743]], "relaxed_in": "r²SCAN", "starting_structure": "a calculated one from the Alexandria database"}, "values": {"filled_shells": {"Cu 3d": {"electrons_per_atom": 9.7, "centre_eV": -2.98, "lower_mark_eV": -3.5, "upper_mark_eV": -2.2}, "Ga 4s": {"electrons_per_atom": 1.1, "centre_eV": -6.6, "lower_mark_eV": -9.7, "upper_mark_eV": -2.2}, "Ga 4p": {"electrons_per_atom": 2.4, "centre_eV": -3.18, "lower_mark_eV": -7.9, "upper_mark_eV": -0.6}}, "states_at_the_fermi_level_per_eV_per_atom": 0.27, "mean_states_per_eV_per_atom_in_ranges_from_the_fermi_level": {"−1.5 to 0 eV": 0.38, "−0.3 to 0 eV": 0.35, "0 to 0.3 eV": 0.23, "0 to 1.5 eV": 0.25}, "shares_at_the_fermi_level_percent": {"Ga 4p": 63, "Sr 4d": 18, "Ga 4s": 9, "Cu 3d": 4, "the rest": 6}, "states_at_the_fermi_level_per_eV_per_atom_of_its_element": {"Sr 4d": 0.25, "Cu 3d": 0.11, "Ga 4s": 0.034, "Ga 4p": 0.24}}, "ground_state": {"method": "r²SCAN", "program": "our DFT code", "energy_above_hull_meV_per_atom": 9, "magnetic_order": "none"}, "notes_on_the_results": {"notes": ["Within 1.5 eV of the Fermi level the density of states, per eV and atom and averaged over about 0.1 eV, is highest (0.51) at −0.85 eV. Within 1.5 eV of the Fermi level it is lowest (0.082) at +0.90 eV."]}, "run_times": {"this_property": ["Our DFT code, r²SCAN single point with density of states, 2 runs (10 atoms, 256 k-points, 1,350-point k-mesh for the density of states): 28 to 30 s each on 16 vCPUs (AMD EPYC).", "Of these, the runs added for the analysis of the shells (methods run: r²SCAN) used 7.5 vCPU-minutes.", "Of these, the runs added for the analysis of the Fermi level (methods run: r²SCAN) used 8.0 vCPU-minutes.", "A calculation may also rest on runs that weren't added for it."]}}